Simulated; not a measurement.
{"formula": "YMoN3", "space_group": "Pmc2_1", "property": "spin–orbit splittings at the band edges", "method": {"name": "r²SCAN with spin–orbit coupling", "program": "dft", "known_error": "In our tests on 11 semiconductors with no atom heavier than tellurium, r²SCAN's split-off energies were typically 5% under the measured ones (in Carrier and Wei, arXiv:cond-mat/0403409), while its gaps are usually too narrow, and its spin splittings have had only one test against measurement (Sakano et al., arXiv:1205.3005)."}, "notes": ["The bands, and so the gap, were made self-consistent with spin–orbit coupling, with no atom moved.", "Coordinates of k are in the reciprocal axes of the conventional cell.", "The remaining notes are on the crystal's structure and ground state.", "The gap in r²SCAN is typically 20 to 30% too narrow, by our tests."], "structure": {"cell": {"a": 3.534, "b": 5.966, "c": 6.175}, "sites": [["Y", "2a", 0, 0.1539, 0], ["Mo", "2b", 0.5, 0.3072, 0.4731], ["N", "2a", 0, 0.2268, 0.3678], ["N", "2b", 0.5, 0.1079, 0.7008], ["N", "2b", 0.5, 0.4169, 0.0822]], "relaxed_in": "r²SCAN", "starting_structure": "a calculated one from the Alexandria database"}, "values": {"r²SCAN_gap_without_the_coupling_eV": 1.28, "r²SCAN_gap_with_the_coupling_eV": 1.25, "valence_top_at": "zone-boundary point k = (0, 0.5, 0)", "conduction_bottom_at": "near k = (0.5, 0.42, 0)", "valence_spin_splitting_meV": 0, "valence_spin_splitting_coefficient_α_eV_Å": "under 0.05", "conduction_spin_splitting_meV": 51, "conduction_spin_splitting_coefficient_α_eV_Å": 0.35}, "ground_state": {"method": "r²SCAN", "program": "dft", "energy_above_hull_meV_per_atom": 34, "magnetic_order": "none"}, "notes_on_the_results": {"notes": ["Without the coupling, neither edge is a threefold level that lies clear of the other bands, so no split-off energy is given.", "Spins at the valence edge: the band's two branches lie within 1 meV of each other. Near the zone-boundary point k = (0, 0.5, 0) they have no splitting that is linear in k, or one with a coefficient under 0.05 eV Å. The fit gives about 0.039, which is too small to be resolved here.", "Spins at the conduction edge: the band's two branches lie 51 meV apart. The edge lies 0.088 Å⁻¹ from the zone-boundary point k = (0.5, 0.5, 0), where time reversal makes them meet, and 23 meV lower than the band there. Near that point they part by 2αk, with a linear coefficient α of 0.35 eV Å along [0 1 0] and next to nothing across it. The spins keep mostly to one axis, along [1 0 0]. Their component along it makes up 100% of their squared length, with each direction of k weighted by its splitting squared. Rashba's pattern makes up 52% of the spins' squared length, with the same weights.", "The remaining notes are on the crystal's structure and ground state.", "The crystal lies 34 meV per atom above another structure of this formula, one from the Materials Project in space group C2/c."]}, "run_times": {"this_property": ["r²SCAN+SOC single point with band energies (10 atoms, 72 k-points, with a search for the band edges over many further k-points): 18 s on 16 vCPUs (AMD EPYC)."]}}